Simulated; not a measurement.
{"material": "amorphous B₀.₈Hf₀.₂O₁.₃₇N₀.₁₅ on monolayer WSe₂", "family": "amorphous insulators on monolayer channels", "design": {"channel": "WSe2", "host": "B", "guest": "Hf", "share": 0.2, "nitrogen": 0.1}, "what": "one periodic stack of amorphous B₀.₈Hf₀.₂O₁.₃₇N₀.₁₅ and monolayer WSe₂, with two interfaces", "formula": "Hf12W12B48H8N10O85Se24", "method": "A stack is periodic, with one perfect trigonal prismatic sheet of 12 formula units between the two faces of a film of the insulator. The film was melted and quenched alone by the learned potential PET-MAD, with every mass set to 25 u, and four hydrogens on each face, which extra anions balance (two H₂O in an oxide). Restraints kept it within 21 Å, the anions apart, and each hydrogen on an anion near its face. That potential, with D3's dispersion, laid the sheet on the film and set the stack's height. Then r²SCAN+rVV10 relaxed its atoms for up to about eight steps at Γ, and r²SCAN at one other k-point lined up the sheet and the film's middle by the potentials at their atoms. The insulator's edges are medians over 6 cells of the glass alone, which PET-MAD quenched and r²SCAN relaxed. They are from PBE0 with 1/ε∞ of exact exchange, in one snapshot of PET-MAD's zero-point and 300 K vibrations. The sheet is cut from the 2H crystal, as r²SCAN+rVV10 relaxes that. Its edges are the free sheet's in HSE06, each moved as spin–orbit coupling moves r²SCAN's. The code is our DFT code, but for the crystal, the spin–orbit shifts and the glass's ε∞, which are VASP's.", "check_against_measurements": {"summary": "This method failed its check, against 20 barriers for holes by photoemission on MoS₂ and WS₂ of one or more layers. A change of insulator was 1.31 eV off (root mean square), where 0.5 was allowed and predicting no change gives 1.28. The values were 1.0 eV off, and the worst, one each of TiO₂ and ZnO, 2.5 eV. Three changes of channel on silica were 0.95 eV off, against 0.57. Six conduction edges by internal photoemission were from 0.4 eV too low to 1.4 eV too high. These figures are from before hydrogen was tethered to the anions in the melt. The channel's gap, which the barrier for electrons subtracts, is unchecked, as are the density, the permittivity and the bonds.", "properties": {}}, "caveats": ["The barriers rest on the dipoles of the film's faces, which the potential and the assumed amount of hydrogen set, and the standard errors leave that out. The potential feels no long-range field, and nothing keeps a film unpolarised. So a stack's barriers are for the film's middle, between faces whose own can differ by 2 eV. An insulator that is grown on a sheet may meet it quite differently, and its screening of the sheet's gap isn't included.", "A stack has a gap if r²SCAN gives it over 0.3 eV at its one k-point. The others are averaged in, and the mean is unsound if they are the majority.", "By our own rule, a cell is partly crystallised if its cations' strongest Bragg peak is over half a perfect crystal's. Glassy ones have 0.15 to 0.4 of it, and some lie between.", "The hybrid's gaps of these glasses can miss those of real films by about 2 eV either way. Silica's is 9.9 eV against a measured 8.9 (Afanas'ev and Stesmans, 2000).", "The quick quench leaves defects in some films, such as molecules of water, or silicon with under four anions."], "this_stack": {"electron_barrier_ev": 2.042, "hole_barrier_ev": 4.185, "r2scan_gap_at_one_k_point_ev": 2.296}, "mean_of_all_stacks": {"electron_barrier_ev": 2.152, "hole_barrier_ev": 4.079, "percent_with_a_gap": 100.0}, "partly_crystallised": false, "strongest_bragg_peak_of_the_cations": 0.168, "closest_pair_across_without_hydrogen": {"atoms": "Se–O", "angstrom": 3.05}, "hydrogens_on_no_anion": 0, "oxygens_with_two_or_more_hydrogens": 0, "quench_ps": 15.0, "structure_from_learned_potential": {"lattice_angstrom": [[11.424, 0.0, 0.0], [-5.712, 9.894, 0.0], [0.0, 0.0, 28.31]], "sites_fractional": [["W", 0.1784, 0.6905, 0.054], ["Se", 0.8453, 0.3571, 0.9957], ["Se", 0.8457, 0.3577, 0.1129], ["W", 0.3449, 0.023, 0.0541], ["Se", 0.0122, 0.6906, 0.9956], ["Se", 0.0121, 0.6906, 0.1129], ["W", 0.1789, 0.1902, 0.0542], ["Se", 0.8465, 0.8584, 0.9956], ["Se", 0.8454, 0.8572, 0.1131], ["W", 0.3449, 0.523, 0.054], ["Se", 0.0123, 0.1905, 0.9956], ["Se", 0.0125, 0.1911, 0.113], ["W", 0.5123, 0.8585, 0.0535], ["Se", 0.1788, 0.5236, 0.9952], ["Se", 0.1794, 0.5243, 0.1127], ["W", 0.5125, 0.3573, 0.054], ["Se", 0.1786, 0.0235, 0.9954], ["Se", 0.1791, 0.0239, 0.113], ["W", 0.6806, 0.6909, 0.0537], ["Se", 0.3457, 0.3567, 0.9953], ["Se", 0.3456, 0.3572, 0.1126], ["W", 0.8458, 0.0242, 0.0544], ["Se", 0.5122, 0.6896, 0.9956], ["Se", 0.5136, 0.6921, 0.1113], ["W", 0.6786, 0.1906, 0.0545], ["Se", 0.3447, 0.8566, 0.9948], ["Se", 0.3457, 0.8568, 0.1127], ["W", 0.8456, 0.5245, 0.0541], ["Se", 0.5119, 0.1899, 0.9956], ["Se", 0.5113, 0.1903, 0.1128], ["W", 0.0123, 0.8572, 0.0544], ["Se", 0.6793, 0.5238, 0.9951], ["Se", 0.6785, 0.524, 0.1128], ["W", 0.0126, 0.3576, 0.0543], ["Se", 0.68, 0.0255, 0.9957], ["Se", 0.6783, 0.0236, 0.1129], ["O", 0.1364, 0.8616, 0.3251], ["O", 0.6504, 0.485, 0.8212], ["B", 0.7162, 0.7424, 0.5803], ["O", 0.985, 0.6789, 0.3963], ["B", 0.1962, 0.8366, 0.2868], ["B", 0.8404, 0.0276, 0.4256], ["O", 0.0151, 0.2143, 0.2655], ["B", 0.7405, 0.3222, 0.2688], ["O", 0.6125, 0.8417, 0.67], ["O", 0.016, 0.6824, 0.5944], ["Hf", 0.3671, 0.8785, 0.5155], ["O", 0.9653, 0.5504, 0.2196], ["B", 0.5031, 0.3526, 0.5849], ["Hf", 0.8153, 0.5222, 0.5761], ["N", 0.9809, 0.1133, 0.4381], ["B", 0.3828, 0.1436, 0.5343], ["O", 0.6905, 0.4034, 0.2546], ["B", 0.6346, 0.8049, 0.7133], ["O", 0.0796, 0.4312, 0.2324], ["Hf", 0.3013, 0.2516, 0.7411], ["O", 0.0336, 0.4004, 0.5722], ["B", 0.6356, 0.9785, 0.4662], ["O", 0.5831, 0.5352, 0.2672], ["O", 0.7649, 0.8027, 0.6233], ["B", 0.0524, 0.7934, 0.4852], ["O", 0.0724, 0.3437, 0.8142], ["B", 0.0533, 0.2493, 0.4598], ["O", 0.3049, 0.9117, 0.7229], ["O", 0.1911, 0.1198, 0.4553], ["B", 0.0812, 0.1103, 0.8365], ["B", 0.2622, 0.6088, 0.5265], ["O", 0.0361, 0.1724, 0.8699], ["N", 0.5538, 0.1578, 0.3737], ["O", 0.7364, 0.0524, 0.434], ["B", 0.945, 0.702, 0.7495], ["O", 0.4017, 0.554, 0.2034], ["Hf", 0.5747, 0.5939, 0.8002], ["O", 0.6303, 0.372, 0.5841], ["B", 0.4162, 0.4416, 0.6471], ["B", 0.3007, 0.0282, 0.7265], ["O", 0.6321, 0.8672, 0.9021], ["O", 0.1979, 0.6271, 0.85], ["B", 0.475, 0.7027, 0.2992], ["O", 0.0034, 0.3633, 0.8873], ["O", 0.9866, 0.4889, 0.7717], ["Hf", 0.9196, 0.7887, 0.8504], ["O", 0.106, 0.7973, 0.2481], ["O", 0.542, 0.6995, 0.7403], ["B", 0.134, 0.9766, 0.6657], ["B", 0.9605, 0.4305, 0.2314], ["O", 0.0098, 0.2676, 0.5031], ["O", 0.8882, 0.4567, 0.6329], ["Hf", 0.9741, 0.8654, 0.2839], ["N", 0.7687, 0.6679, 0.5562], ["O", 0.3727, 0.9297, 0.3634], ["N", 0.1459, 0.1826, 0.7938], ["O", 0.7755, 0.756, 0.7923], ["O", 0.9783, 0.2086, 0.6795], ["O", 0.3921, 0.546, 0.6563], ["O", 0.1218, 0.4523, 0.6701], ["O", 0.8149, 0.026, 0.6353], ["B", 0.0781, 0.3741, 0.5329], ["B", 0.3408, 0.5069, 0.2457], ["Hf", 0.1764, 0.8173, 0.3972], ["B", 0.0886, 0.7747, 0.6297], ["O", 0.6034, 0.7473, 0.2858], ["O", 0.7938, 0.2203, 0.6442], ["O", 0.5065, 0.8841, 0.5567], ["O", 0.8082, 0.4234, 0.8507], ["O", 0.6145, 0.7559, 0.561], ["O", 0.0728, 0.8902, 0.6324], ["B", 0.6016, 0.4295, 0.2816], ["B", 0.7307, 0.8928, 0.6431], ["O", 0.2929, 0.7021, 0.7197], ["O", 0.2362, 0.6696, 0.5617], ["O", 0.7066, 0.253, 0.3108], ["O", 0.5468, 0.0155, 0.3057], ["B", 0.9014, 0.8777, 0.3875], ["O", 0.4916, 0.5274, 0.4807], ["N", 0.2055, 0.058, 0.6994], ["O", 0.5369, 0.3568, 0.319], ["O", 0.1661, 0.3471, 0.4383], ["O", 0.2141, 0.4715, 0.5196], ["B", 0.597, 0.8518, 0.5397], ["O", 0.3391, 0.6812, 0.4884], ["B", 0.8606, 0.1519, 0.6536], ["N", 0.7264, 0.5715, 0.4712], ["B", 0.0371, 0.2881, 0.858], ["O", 0.5327, 0.667, 0.8557], ["N", 0.1748, 0.8213, 0.473], ["O", 0.9849, 0.7075, 0.7951], ["O", 0.5102, 0.9677, 0.4663], ["B", 0.1102, 0.3357, 0.2495], ["B", 0.3075, 0.1156, 0.4517], ["O", 0.935, 0.7767, 0.494], ["B", 0.8302, 0.8191, 0.7499], ["O", 0.3636, 0.591, 0.2838], ["Hf", 0.3291, 0.5527, 0.7192], ["O", 0.7657, 0.3957, 0.4359], ["O", 0.9847, 0.6866, 0.8831], ["B", 0.0695, 0.06, 0.4322], ["B", 0.9107, 0.4815, 0.7357], ["B", 0.5846, 0.5064, 0.4575], ["O", 0.5929, 0.3429, 0.8869], ["O", 0.9001, 0.5926, 0.7209], ["O", 0.9349, 0.8103, 0.7311], ["O", 0.397, 0.6105, 0.3913], ["N", 0.0536, 0.0264, 0.2392], ["B", 0.6013, 0.1352, 0.3297], ["O", 0.4067, 0.4539, 0.7681], ["B", 0.0168, 0.0964, 0.2729], ["O", 0.869, 0.773, 0.3558], ["O", 0.3195, 0.8514, 0.2837], ["O", 0.4789, 0.4467, 0.6055], ["B", 0.1203, 0.2886, 0.7815], ["O", 0.795, 0.5398, 0.3477], ["O", 0.3465, 0.0183, 0.5492], ["B", 0.2557, 0.7884, 0.7], ["O", 0.442, 0.7768, 0.3336], ["O", 0.7709, 0.878, 0.7258], ["B", 0.6411, 0.7625, 0.882], ["O", 0.381, 0.3413, 0.6793], ["O", 0.3805, 0.1331, 0.7556], ["O", 0.0318, 0.9424, 0.4065], ["N", 0.1629, 0.3502, 0.7347], ["Hf", 0.1003, 0.5597, 0.618], ["B", 0.6631, 0.6713, 0.2704], ["O", 0.5386, 0.4214, 0.4194], ["Hf", 0.3334, 0.5179, 0.4525], ["O", 0.8412, 0.3201, 0.2434], ["O", 0.2405, 0.6877, 0.3846], ["B", 0.8809, 0.656, 0.3679], ["B", 0.7984, 0.6722, 0.5074], ["B", 0.6876, 0.4159, 0.8526], ["B", 0.8362, 0.3458, 0.6629], ["B", 0.0789, 0.3325, 0.6946], ["O", 0.6687, 0.9092, 0.4987], ["O", 0.4023, 0.1692, 0.4855], ["O", 0.7573, 0.7587, 0.8868], ["O", 0.05, 0.9816, 0.8468], ["Hf", 0.6448, 0.3696, 0.3787], ["O", 0.8619, 0.4954, 0.512], ["B", 0.3537, 0.6878, 0.3713], ["O", 0.3974, 0.2438, 0.5637], ["O", 0.2444, 0.3736, 0.2497], ["O", 0.9677, 0.0211, 0.3138], ["O", 0.7954, 0.7358, 0.259], ["N", 0.1705, 0.7435, 0.6582], ["Hf", 0.0062, 0.5574, 0.8386], ["B", 0.7876, 0.4818, 0.4707], ["O", 0.8078, 0.9088, 0.4014], ["B", 0.4279, 0.0547, 0.3854], ["B", 0.4229, 0.9035, 0.3195], ["O", 0.3216, 0.0492, 0.4124], ["O", 0.8394, 0.3626, 0.71], ["H", 0.4662, 0.6492, 0.203], ["H", 0.0921, 0.0622, 0.207], ["H", 0.8751, 0.5388, 0.2211], ["H", 0.0744, 0.7081, 0.2328], ["H", 0.5453, 0.8585, 0.896], ["H", 0.6271, 0.3001, 0.9076], ["H", 0.96, 0.323, 0.9169], ["H", 0.2748, 0.619, 0.8579]]}, "structure_after_r2scan": {"lattice_angstrom": [[11.424, 0.0, 0.0], [-5.712, 9.894, 0.0], [0.0, 0.0, 28.31]], "sites_fractional": [["W", 0.2497, 0.7204, 0.0504], ["Se", 0.9163, 0.3879, 0.9914], ["Se", 0.9165, 0.3872, 0.1093], ["W", 0.4162, 0.0535, 0.0508], ["Se", 0.0837, 0.7207, 0.9914], ["Se", 0.0835, 0.7209, 0.1095], ["W", 0.2504, 0.2209, 0.0506], ["Se", 0.9169, 0.8867, 0.9912], ["Se", 0.9171, 0.8875, 0.1095], ["W", 0.4157, 0.5531, 0.0509], ["Se", 0.0837, 0.2204, 0.9913], ["Se", 0.0829, 0.2207, 0.1093], ["W", 0.5838, 0.8879, 0.0503], ["Se", 0.2502, 0.5539, 0.9913], ["Se", 0.2477, 0.5529, 0.1091], ["W", 0.5829, 0.3875, 0.0509], ["Se", 0.2504, 0.0542, 0.9915], ["Se", 0.2497, 0.0538, 0.1097], ["W", 0.7507, 0.7202, 0.0505], ["Se", 0.4168, 0.3876, 0.9916], ["Se", 0.4162, 0.3873, 0.1101], ["W", 0.9165, 0.0536, 0.0503], ["Se", 0.5829, 0.7194, 0.9922], ["Se", 0.5842, 0.7213, 0.1091], ["W", 0.75, 0.2202, 0.0505], ["Se", 0.4165, 0.8874, 0.9916], ["Se", 0.4167, 0.8865, 0.1096], ["W", 0.9164, 0.5545, 0.0504], ["Se", 0.5827, 0.2203, 0.992], ["Se", 0.5835, 0.2204, 0.1097], ["W", 0.0836, 0.8873, 0.0504], ["Se", 0.7489, 0.5532, 0.9915], ["Se", 0.7502, 0.554, 0.1099], ["W", 0.0828, 0.3871, 0.0501], ["Se", 0.7504, 0.0541, 0.9911], ["Se", 0.7504, 0.0539, 0.1094], ["O", 0.1226, 0.8736, 0.3271], ["O", 0.6534, 0.4955, 0.8399], ["B", 0.7254, 0.7294, 0.5792], ["O", 0.9597, 0.6791, 0.3936], ["B", 0.1851, 0.8519, 0.2889], ["B", 0.8199, 0.0398, 0.4201], ["O", 0.0228, 0.245, 0.2711], ["B", 0.7246, 0.3474, 0.2777], ["O", 0.6049, 0.8355, 0.6764], ["O", 0.0236, 0.6733, 0.5921], ["Hf", 0.3621, 0.8494, 0.5149], ["O", 0.9433, 0.5634, 0.2208], ["B", 0.5286, 0.3251, 0.5896], ["Hf", 0.8351, 0.4976, 0.572], ["N", 0.9578, 0.1196, 0.4369], ["B", 0.379, 0.1192, 0.5385], ["O", 0.676, 0.4257, 0.2591], ["B", 0.6336, 0.7851, 0.7153], ["O", 0.0637, 0.452, 0.235], ["Hf", 0.2999, 0.2226, 0.7445], ["O", 0.9933, 0.4319, 0.5598], ["B", 0.6175, 0.9745, 0.4568], ["O", 0.5765, 0.5656, 0.2657], ["O", 0.7214, 0.768, 0.6245], ["B", 0.0425, 0.7818, 0.4895], ["O", 0.0576, 0.3262, 0.8055], ["B", 0.0292, 0.2566, 0.4565], ["O", 0.2935, 0.8762, 0.7278], ["O", 0.1537, 0.1076, 0.4641], ["B", 0.0507, 0.082, 0.8289], ["B", 0.2507, 0.5844, 0.5262], ["O", 0.9866, 0.1364, 0.8568], ["N", 0.5045, 0.1741, 0.3756], ["O", 0.7147, 0.0656, 0.4264], ["B", 0.9501, 0.6713, 0.7586], ["O", 0.4046, 0.5919, 0.2004], ["Hf", 0.5629, 0.5783, 0.806], ["O", 0.6537, 0.3438, 0.5815], ["B", 0.4336, 0.4103, 0.6516], ["B", 0.2903, 0.9945, 0.7311], ["O", 0.5842, 0.8676, 0.8939], ["O", 0.1238, 0.5842, 0.866], ["B", 0.4677, 0.7281, 0.2996], ["O", 0.9372, 0.3122, 0.8738], ["O", 0.8702, 0.4122, 0.7929], ["Hf", 0.8841, 0.7687, 0.8543], ["O", 0.0985, 0.8163, 0.2494], ["O", 0.5397, 0.6831, 0.7435], ["B", 0.1243, 0.951, 0.6694], ["B", 0.9439, 0.45, 0.2374], ["O", 0.973, 0.2876, 0.4943], ["O", 0.9028, 0.4546, 0.6392], ["Hf", 0.9692, 0.8898, 0.2838], ["N", 0.7697, 0.6393, 0.563], ["O", 0.3528, 0.9351, 0.3689], ["N", 0.1298, 0.1607, 0.7888], ["O", 0.7606, 0.7252, 0.7911], ["O", 0.9848, 0.1771, 0.6761], ["O", 0.4117, 0.5177, 0.6586], ["O", 0.1256, 0.4129, 0.6559], ["O", 0.8009, 0.0035, 0.6339], ["B", 0.0448, 0.3852, 0.5267], ["B", 0.3386, 0.5418, 0.2416], ["Hf", 0.1526, 0.8119, 0.3988], ["B", 0.0867, 0.7628, 0.6282], ["O", 0.5978, 0.775, 0.2878], ["O", 0.8162, 0.2174, 0.6434], ["O", 0.5138, 0.8458, 0.5473], ["O", 0.7457, 0.3813, 0.884], ["O", 0.6916, 0.7886, 0.5431], ["O", 0.0608, 0.8712, 0.6344], ["B", 0.5832, 0.455, 0.2817], ["B", 0.7106, 0.8723, 0.6437], ["O", 0.2832, 0.6675, 0.7125], ["O", 0.2485, 0.6586, 0.5628], ["O", 0.6757, 0.2777, 0.3193], ["O", 0.5304, 0.0362, 0.3125], ["B", 0.8827, 0.8883, 0.3857], ["O", 0.4813, 0.5537, 0.494], ["N", 0.1988, 0.0263, 0.7038], ["O", 0.5034, 0.3812, 0.3171], ["O", 0.1521, 0.3464, 0.4382], ["O", 0.188, 0.4451, 0.5258], ["B", 0.6193, 0.8438, 0.5263], ["O", 0.308, 0.6476, 0.4841], ["B", 0.8648, 0.1319, 0.6518], ["N", 0.7064, 0.5797, 0.4741], ["B", 0.9942, 0.2554, 0.8454], ["O", 0.5003, 0.6577, 0.8529], ["N", 0.1619, 0.8062, 0.4743], ["O", 0.9582, 0.6731, 0.8062], ["O", 0.4885, 0.9517, 0.4624], ["B", 0.1069, 0.3648, 0.2505], ["B", 0.2675, 0.0988, 0.4591], ["O", 0.9275, 0.7705, 0.4993], ["B", 0.8252, 0.7811, 0.7492], ["O", 0.3577, 0.6216, 0.2811], ["Hf", 0.3414, 0.5332, 0.7184], ["O", 0.7115, 0.3915, 0.4332], ["O", 0.9222, 0.659, 0.8944], ["B", 0.0399, 0.0578, 0.4363], ["B", 0.8937, 0.4412, 0.7476], ["B", 0.5656, 0.53, 0.4673], ["O", 0.506, 0.2971, 0.8801], ["O", 0.9462, 0.573, 0.7303], ["O", 0.9328, 0.77, 0.7352], ["O", 0.3827, 0.6167, 0.3897], ["N", 0.0595, 0.0566, 0.2422], ["B", 0.5699, 0.1556, 0.3353], ["O", 0.4077, 0.431, 0.77], ["B", 0.0229, 0.1254, 0.2762], ["O", 0.8549, 0.7865, 0.3534], ["O", 0.3088, 0.8677, 0.2873], ["O", 0.5141, 0.419, 0.6148], ["B", 0.1122, 0.2712, 0.7753], ["O", 0.7513, 0.5503, 0.3517], ["O", 0.3516, 0.9928, 0.5494], ["B", 0.25, 0.7638, 0.6993], ["O", 0.4317, 0.7941, 0.3365], ["O", 0.772, 0.8394, 0.7214], ["B", 0.6044, 0.7667, 0.8773], ["O", 0.3827, 0.3056, 0.6825], ["O", 0.3703, 0.0986, 0.7605], ["O", 0.0039, 0.9415, 0.4102], ["N", 0.1663, 0.3368, 0.7295], ["Hf", 0.1115, 0.5536, 0.6194], ["B", 0.6574, 0.7016, 0.27], ["O", 0.4936, 0.4488, 0.4264], ["Hf", 0.3332, 0.5034, 0.4465], ["O", 0.8323, 0.3457, 0.2578], ["O", 0.2196, 0.6877, 0.382], ["B", 0.8544, 0.6645, 0.3676], ["B", 0.7932, 0.6617, 0.5132], ["B", 0.6385, 0.3895, 0.8691], ["B", 0.859, 0.3392, 0.666], ["B", 0.0873, 0.306, 0.6871], ["O", 0.6635, 0.9029, 0.4824], ["O", 0.3656, 0.149, 0.4916], ["O", 0.7266, 0.7747, 0.8817], ["O", 0.0257, 0.9566, 0.8407], ["Hf", 0.5918, 0.3855, 0.38], ["O", 0.8491, 0.4991, 0.502], ["B", 0.3376, 0.6949, 0.3711], ["O", 0.415, 0.2177, 0.5711], ["O", 0.2412, 0.4086, 0.2444], ["O", 0.9703, 0.0451, 0.3164], ["O", 0.7892, 0.7675, 0.2579], ["N", 0.1726, 0.7348, 0.6561], ["Hf", 0.9314, 0.5128, 0.8556], ["B", 0.7573, 0.4841, 0.4672], ["O", 0.7901, 0.925, 0.3944], ["B", 0.3904, 0.0593, 0.3892], ["B", 0.4088, 0.9185, 0.3244], ["O", 0.2808, 0.0411, 0.4171], ["O", 0.8618, 0.3403, 0.714], ["H", 0.471, 0.6865, 0.2001], ["H", 0.0954, 0.0914, 0.2096], ["H", 0.8536, 0.5527, 0.223], ["H", 0.0699, 0.7329, 0.231], ["H", 0.4939, 0.8497, 0.8876], ["H", 0.5011, 0.2261, 0.8997], ["H", 0.8731, 0.2519, 0.8969], ["H", 0.1915, 0.5622, 0.8744]]}, "definitions": "The barrier for holes is the channel's valence edge less the insulator's, and that for electrons is the insulator's conduction edge less the channel's. By our own rule, the glass's valence edge passes over one filled level for every 20 anions, which in oxides usually puts it 0.2 to 0.7 eV under the highest, and with nitrogen can put it further. Its conduction edge passes over up to as many empty levels that are spread over fewer than ten atoms.", "run_times": ["r²SCAN and HSE06 on the channel in our DFT code, 2 runs (3 to 12 atoms): 24 to 45 s each on 16 vCPUs (AMD EPYC, Intel Xeon).", "melt, quench and vibrations of the glass with PET-MAD, 6 runs (126 atoms): 2,631 to 3,437 s each on 4 vCPUs (AMD EPYC).", "r²SCAN relaxation of the glass in our DFT code, 6 runs (126 atoms): 269 to 983 s each on 16 vCPUs (AMD EPYC, Intel Xeon).", "levels of the glass in our DFT code, once with HSE06 and twice with dielectric-dependent PBE0, 6 runs (126 atoms): 377 to 813 s each on 16 vCPUs (AMD EPYC, Intel Xeon).", "melt and quench of the film with PET-MAD, 16 runs (163 atoms): 1,675 to 3,183 s each on 4 vCPUs (AMD EPYC, Intel Xeon).", "relaxation of the sheet on the film with PET-MAD and D3, 16 runs (199 atoms): 659 to 969 s each on 4 vCPUs (AMD EPYC).", "r²SCAN+rVV10 relaxation of the stack in our DFT code, 15 runs (199 atoms): 101 to 188 s each on 16 vCPUs (AMD EPYC).", "r²SCAN+rVV10 relaxation of the stack in our DFT code, with no result as it stopped with an error, 2 runs: 272 to 285 s each on 16 vCPUs (AMD EPYC)."]}